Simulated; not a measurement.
{"formula": "PuSe2IBr", "space_group": "P-1", "property": "orbital make-up of the electronic states", "method": {"name": "r²SCAN+rVV10, with Löwdin's projections of the states", "program": "our DFT code", "known_error": "In our tests on 61 crystals, our DFT code and VASP agreed within 0.05 eV on a centre and 1 point on a share nine times in ten, but another choice of orbitals often changes a share by 10 to 60% of itself, and typically moves a centre by 0.1 eV, or by 0.3 for an early metal's d and 0.7 for a metal's p."}, "notes": ["Our DFT code projects the states on free atoms' orbitals, made orthogonal by Löwdin's method, and our own script averages over energy, so counts and shares are approximate.", "A shell's centre is the mean energy of the middle 80% of its filled states, over all its element's atoms, and its marks are the means around their 10% and 90% points. Its count includes its share of the bonds, so a formally empty shell has one too.", "Energies are from the valence-band top, and states are counted down to −12 eV, or −17 for Pu 6d, Se 4p, I 5p and Br 4p. A shell may have gaps between its marks, so its centre is a mean and needn't be a level. Weight in a distant band can pull a mark far out, and the centre too.", "In reality the 5f states of Pu are much changed by spin–orbit coupling and by correlation, which are left out, so their figures are only a rough guide.", "The shares of the highest filled and the lowest empty state are means over any states that are degenerate with them. Those within 0.3 eV can differ, since a flatter band nearby can outweigh that state.", "The rest of the states lies in shells that aren't named, such as most elements' outer s, or in no orbital, as between the atoms. Most metals' empty p shells aren't projected on, so their neighbours' counts and shares take in part of that weight.", "The d shell of Pu is wide enough to take in part of the neighbours' states, so its weight in the filled states can be too high.", "These states are calculated without spin–orbit coupling, which would split Br 4p, I 5p and Se 4p.", "The remaining notes are on the crystal's structure and ground state.", "A partly filled 5f shell has several states in r²SCAN, and a calculation can end in one that is up to 0.1 eV per atom above the lowest, with another gap and another ranking of the magnetic orders.", "r²SCAN puts the filled 5f levels of plutonium too high and the empty ones too low, so the real gap may be much wider than r²SCAN's, as it was by 1.5 to 2 eV in our tests of three dioxides.", "r²SCAN+rVV10 can choose the wrong magnetic order, or give one to a crystal that really has none."], "caution": "The crystal's structure or ground state is in some doubt; see the notes after the results.", "values": {"filled_shells": {"Pu 6d": {"electrons_per_atom": 2.3, "centre_eV": null, "lower_mark_eV": null, "upper_mark_eV": -0.9}, "Pu 5f": {"electrons_per_atom": 5.1, "centre_eV": -1.27, "lower_mark_eV": -2.3, "upper_mark_eV": -0.4}, "Se 4p": {"electrons_per_atom": 4.1, "centre_eV": -2.35, "lower_mark_eV": -4.5, "upper_mark_eV": -0.3}, "I 5p": {"electrons_per_atom": 5.1, "centre_eV": -1.77, "lower_mark_eV": -3.3, "upper_mark_eV": -0.7}, "Br 4p": {"electrons_per_atom": 5.2, "centre_eV": -2.63, "lower_mark_eV": -3.8, "upper_mark_eV": -1.2}}, "shares_within_0.3_eV_of_the_valence_band_top_percent": {"Se 4p": 50, "Pu 5f": 32, "I 5p": 10, "Pu 6d": 4, "Br 4p": 3, "the rest": 2}, "shares_within_0.3_eV_of_the_conduction_band_bottom_percent": {"Pu 5f": 83, "Se 4p": 7, "I 5p": 3, "Pu 6d": 3, "Br 4p": 3, "the rest": 1}, "shares_of_the_highest_filled_state_percent": {"Se 4p": 72, "Pu 5f": 13, "I 5p": 6, "Br 4p": 3, "Pu 6d": 3, "the rest": 1}, "shares_of_the_lowest_empty_state_percent": {"Pu 5f": 96, "Pu 6d": 1, "Se 4p": 1, "Br 4p": 1, "the rest": 1}}, "structure": {"cell": {"a": 7.494, "b": 7.39, "c": 7.447, "alpha": 71.06, "beta": 66.1, "gamma": 61.7}, "sites": [["Pu", "2i", 0.2077, 0.1366, 0.4994], ["Se", "2i", 0.396, 0.9471, 0.824], ["Se", "2i", 0.4507, 0.2453, 0.6393], ["I", "2i", 0.1968, 0.5683, 0.229], ["Br", "2i", 0.0356, 0.8245, 0.7361]], "relaxed_in": "r²SCAN+rVV10", "starting_structure": "a calculated one from the Open Quantum Materials Database"}, "ground_state": {"method": "r²SCAN+rVV10", "program": "our DFT code", "energy_above_hull_meV_per_atom": 28, "magnetic_order": "antiferromagnetic"}, "notes_on_the_results": {"notes": ["Part of Pu 6d lies far down, among the s bands, which pull its lower mark down to −13.5 eV, and can pull its centre too, which comes out at −4.45 eV, so neither is given as a value.", "The remaining notes are on the crystal's structure and ground state.", "The ground state's moments on plutonium are the spins alone, without the orbital moments that spin–orbit coupling brings. The real moments on plutonium, and their order, may be quite different, or they may vanish.", "The ground state's band edges weren't searched for again with spin–orbit coupling, so its gap with that may be too wide."]}, "run_times": {"this_property": ["Our DFT code, r²SCAN+rVV10 single point with density of states (20 atoms, 75 k-points, 405-point k-mesh for the density of states, spin-polarised): 3.8 min on 16 vCPUs (AMD EPYC)."]}}